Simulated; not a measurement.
{"formula": "TlEu(CO3)2", "space_group": "C2/c", "property": "relaxed structure and formation energy", "method": {"name": "r²SCAN", "program": "our DFT code", "known_error": "On oxides and halides in our tests, it missed measured formation enthalpies by 0.07 eV per atom and volumes by 1% on average. Its competing phases and elements may have used any of our builds. Put on one zero, their energies agreed within 0.13 meV per atom in nine of ten, but about one magnetic run in fifty ended in another state."}, "notes": ["A learned potential took the relaxation's first steps, and DFT finished it. No distortion of lower symmetry was looked for, except any that an order of spins or orbitals brings, so the crystal may be unstable against one.", "The values with spin–orbit coupling rest on a further run, with no atom moved and the spins started along c. All the others leave it out. In our tests on six compounds, our DFT code and VASP differed by 0.01 eV per atom on average in the coupling's effect on the formation energy.", "The hull is built from a list of measured and predicted phases of these elements, in the same method. Most of those were relaxed by a learned potential and then loosely by DFT, which in a few left the potential's cell as it was.", "Without spin–orbit coupling, which lowers free atoms of Tl, Pb, Bi and Po, the cohesive energy is too high.", "A label such as O1 counts that element's sites, in the structure's order.", "Our list of phases has no other structure of this formula, so none was compared.", "r²SCAN puts Eu's filled 4f levels too high, which narrows the gap of a compound of divalent Eu or closes it, and its volume can be 5% too small. It also binds trivalent Eu too weakly, by about 0.6 eV for each Eu atom beyond its usual error, in our test against measurement.", "Beside the open 4f shell of trivalent Ce, Eu or Yb, the gap in r²SCAN usually opens at the 4f levels, and was 4 to 8 times too narrow in our tests on five oxides.", "r²SCAN can choose the wrong magnetic order, or give one to a crystal that really has none."], "caution": "Some of these results are doubtful; see the notes after them.", "structure": {"cell": {"a": 8.921, "b": 9.531, "c": 7.111, "beta": 111.7}, "sites": [["Tl", "4e", 0, 0.1153, 0.25], ["Eu", "4e", 0, 0.5996, 0.25], ["C", "8f", 0.2315, 0.3825, 0.2562], ["O", "8f", 0.0888, 0.3858, 0.1113], ["O", "8f", 0.1712, 0.2166, 0.7295], ["O", "8f", 0.2361, 0.0157, 0.6167]], "relaxed_in": "r²SCAN", "before_relaxation": {"source": "a guess, made by putting other elements into another crystal's structure, and relaxing or resizing it with learned potentials", "space_group": "C2/c", "cell": {"a": 8.746, "b": 9.666, "c": 7.173, "beta": 111.7}, "sites": [["Tl", "4e", 0, 0.1124, 0.25], ["Eu", "4e", 0, 0.5974, 0.25], ["C", "8f", 0.2294, 0.378, 0.2524], ["O", "8f", 0.0849, 0.3844, 0.1065], ["O", "8f", 0.1739, 0.2226, 0.7321], ["O", "8f", 0.2353, 0.0215, 0.62]]}}, "values": {"formation_energy_eV_per_atom": -1.909, "energy_above_hull_meV_per_atom": 0, "cohesive_energy_eV_per_atom": 5.56, "band_gap_eV": 0.19, "gap_is_direct": false, "least_direct_gap_eV": 0.3, "density_g_per_cm3": 5.63, "volume_Å3_per_atom": 14.05, "magnetic_order": "ferromagnetic", "kind_of_order_is_decided_in_this_method": true, "net_moment_μB_per_formula_unit": 6.0, "formation_energy_with_spin_orbit_eV_per_atom": -1.896, "band_gap_with_spin_orbit_eV": 0.2, "dimensions_of_bonding": 3, "is_polar": false, "nearest_neighbours_Å": {"C–O": 1.26, "Eu–O": 2.36, "Tl–O": 2.84}, "neighbours": {"Tl": "10 O at 2.84 to 3.32 Å [2 more O at 3.54 Å]", "Eu": "8 O at 2.36 to 2.52 Å", "C": "3 O (1 at 1.26, 1 at 1.28 and 1 at 1.31 Å)", "O1": "1 C at 1.31 Å, 2 Eu at 2.40 and 2.52 Å and 1 Tl at 2.97 Å", "O2": "1 C at 1.26 Å, 1 Eu at 2.36 Å and 2 Tl at 3.30 and 3.32 Å", "O3": "1 C at 1.28 Å, 1 Eu at 2.45 Å and 2 Tl at 2.84 and 2.89 Å"}, "shortest_distances_of_other_pairs_Å": {"Tl–C": 3.27}, "lowest_mixture_of_other_formulas": [{"formula": "Eu2(CO3)3", "space_group": "C2", "share_of_atoms": 0.7, "formation_energy_eV_per_atom": -2.18, "structure_is_by_analogy": true}, {"formula": "Tl2CO3", "space_group": "C2/m", "share_of_atoms": 0.3, "formation_energy_eV_per_atom": -1.226, "structure_is_from": "the Materials Project"}], "energy_above_that_mixture_meV_per_atom": -15}, "notes_on_the_results": {"notes": ["Through its 10 O, Tl shares edges with 4 Tl, 5 Eu and 4 C, and corners with 2 Eu and 2 C. Through its 8 O, Eu shares edges with 5 Tl, 2 Eu and 2 C, and corners with 2 Tl and 4 C. Through its 3 O, C shares edges with 2 Tl and 1 Eu, and corners with 1 Tl and 2 Eu.", "The formation energy is relative to hcp Tl, distorted bcc Eu (antiferromagnetic in r²SCAN), graphite and O₂ molecules.", "The relaxed crystal is itself among the listed phases, one built by analogy with a form of TlLaC₂O₆.", "Its Eu has a moment of about 6 μB, which marks it as trivalent, or nearly so. The real trivalent ion has no moment in its ground state, since its orbital moment, which is left out here, cancels its spin. r²SCAN also puts its one empty majority-spin 4f level at or just above the Fermi level, which closes any real gap or makes it far too narrow.", "The band gap is indirect, from Γ to the zone-boundary point k = (0, 1, 0). Both edges of the gap belong to the majority spin. The least direct gap within one spin lies at a point near k = (0.7, 0, −0.62). Here k is in the reciprocal axes of the conventional cell.", "Spin–orbit coupling changes the gap by at most a third, and on average narrows the direct gaps by under a third of the least one, so the bands are taken not to be inverted by it."]}, "run_times": {"relaxation_and_ground_state": ["The learned potential PET-OMat, first guess at the structure, which DFT may not use (20 atoms): 8 s on 4 vCPUs (AMD EPYC).", "Our DFT code, r²SCAN single point, 3 runs (20 atoms, spin-polarised): from 34 s (45 k-points, light settings) to 65 s (36 k-points) on 4 vCPUs (Intel Xeon), summing to 2.6 min.", "Our DFT code, r²SCAN single point, 15 runs (spin-polarised): from 5 s (20 atoms, 50 k-points, light settings) to 64 s (20 atoms, 144 k-points) on 16 vCPUs, summing to 4.7 min.", "Our DFT code, r²SCAN relaxation, 5 runs (spin-polarised): from 14 s (20 atoms, 144 k-points, 2 steps) to 4.0 min (80 atoms, 48 k-points, 3 steps) on 16 vCPUs, summing to 6.9 min.", "Our DFT code, r²SCAN single point with band energies, 3 runs (20 atoms, spin-polarised): from 14 s (45 k-points, bands at 17 k-points) to 69 s (192 k-points, bands at 115 k-points) on 16 vCPUs (Intel Xeon), summing to 2.0 min.", "Our DFT code, r²SCAN+SOC single point with band energies, 2 runs (20 atoms, 45 k-points): 33 s (bands at 17 k-points) and 39 s (with a search for the band edges over many further k-points) on 16 vCPUs.", "Together these used 4.1 vCPU-hours."]}}